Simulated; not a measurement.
{"material": "amorphous Nb₀.₈P₀.₂O₂.₅ on 4H-SiC", "family": "amorphous insulators on GaN and silicon carbide", "design": {"channel": "4H-SiC", "host": "Nb", "guest": "P", "share": 0.2, "nitrogen": 0}, "what": "one periodic stack of amorphous Nb₀.₈P₀.₂O₂.₅ and 4H-SiC(0001), with two interfaces", "formula": "Nb21C120H24O77P5Si120", "method": "Quenched from the melt with the learned potential PET-MAD, and partly relaxed in r²SCAN with the channel's inner planes held. The barriers use this stack's line-up, HSE06 edges for the channel, and dielectric-dependent PBE0 edges for the vibrating glass. The channel is two mirrored halves, whose backs are capped with hydrogen and face each other across a gap.", "check_against_measurements": {"summary": "Barriers for holes were compared with 18 photoemission values from three groups, mostly of simple oxides on GaN. A change of insulator within one group's values was 0.63 eV off, against 1.03 eV for predicting no change, but among the metal oxides alone it was hardly better than predicting no change. Barriers for electrons failed the same check (1.6 eV off, no better than no change), and oxynitrides, the interface's own dipole and the other properties are unchecked.", "properties": {"barrier for holes": {"bar": "missed, with an error in a change of 0.63 eV, where 0.5 was allowed and predicting no change gives 1.03", "least_change_taken_as_resolved": "0.65 eV"}}, "failed": {"barrier for electrons": "an error in a change of 1.63 eV, against a bar of 0.50 and 1.60 for predicting no change"}}, "known_limit": "Against 12 measured cases on GaN and SiC, ten of this method's conduction edges were within about 0.8 eV, as often high as low. MgO's was about 3 eV too low, and that of an oxide of Al and Ti 1.5 eV too high. So a change in the barrier for electrons between insulators was no better than predicting none.", "caveats": ["By our own rule, a cell is partly crystallised if its cations' strongest Bragg peak is over half a perfect crystal's. Glassy ones have 0.15 to 0.4 of it, and some lie between.", "The hybrid's gaps of these glasses can miss those of real films by about 2 eV either way. Silica's is 9.9 eV against a measured 8.9 (Afanas'ev and Stesmans, 2000), and MgO's barriers on GaN are 2.3 eV for holes and 0.1 for electrons, against a measured 1.2 and 2.8 (Supardan and colleagues, 2019)."], "quench_ps": 14.1, "partly_crystallised": false, "strongest_bragg_peak_of_the_cations": 0.323, "barriers_ev": {"electrons": 0.294, "holes": 1.944}, "r2scan_gap_at_one_k_point_ev": 2.17, "largest_force_left_ev_angstrom": 0.186, "structure_from_learned_potential": {"lattice_angstrom": [[9.228, 5.328, 0.0], [-9.228, 5.328, 0.0], [0.0, 0.0, 46.54]], "sites_fractional": [["Si", 0.9938, 0.5018, 0.5899], ["Si", 0.1702, 0.8343, 0.5889], ["Si", 0.005, 0.005, 0.5888], ["Si", 0.1677, 0.3334, 0.5884], ["Si", 0.3272, 0.6694, 0.5908], ["Si", 0.3322, 0.17, 0.5881], ["Si", 0.5046, 0.5074, 0.5903], ["Si", 0.6707, 0.8308, 0.5909], ["Si", 0.5054, 0.0048, 0.5868], ["Si", 0.6671, 0.3329, 0.5855], ["Si", 0.8332, 0.6641, 0.5874], ["Si", 0.8315, 0.1681, 0.5876], ["C", 0.1636, 0.6663, 0.5753], ["C", 0.3358, 0.0035, 0.5757], ["C", 0.1676, 0.1689, 0.5739], ["C", 0.3333, 0.5037, 0.5772], ["C", 0.5007, 0.8329, 0.5772], ["C", 0.4993, 0.3361, 0.5759], ["C", 0.6685, 0.6683, 0.5745], ["C", 0.8352, 0.0014, 0.5767], ["C", 0.6686, 0.1676, 0.5725], ["C", 0.8319, 0.4989, 0.5735], ["C", 0.0032, 0.8366, 0.5762], ["C", 0.0007, 0.3355, 0.5766], ["Si", 0.1659, 0.6663, 0.5349], ["Si", 0.3335, 0.0006, 0.5347], ["Si", 0.1667, 0.1669, 0.5341], ["Si", 0.3334, 0.5012, 0.5355], ["Si", 0.5, 0.8324, 0.5355], ["Si", 0.4996, 0.3343, 0.5348], ["Si", 0.6666, 0.6668, 0.5347], ["Si", 0.8334, 0.9998, 0.5352], ["Si", 0.6672, 0.1666, 0.5332], ["Si", 0.8333, 0.4999, 0.5339], ["Si", 0.0007, 0.8341, 0.535], ["Si", 0.0002, 0.334, 0.5351], ["C", 0.1667, 0.5, 0.5213], ["C", 0.3333, 0.8333, 0.5213], ["C", 0.1667, 1.0, 0.5213], ["C", 0.3333, 0.3333, 0.5213], ["C", 0.5, 0.6667, 0.5213], ["C", 0.5, 0.1667, 0.5213], ["C", 0.6667, 0.5, 0.5213], ["C", 0.8333, 0.8333, 0.5213], ["C", 0.6667, 1.0, 0.5213], ["C", 0.8333, 0.3333, 0.5213], ["C", 0.0, 0.6667, 0.5213], ["C", 0.0, 0.1667, 0.5213], ["Si", 0.1667, 0.5, 0.4806], ["Si", 0.3333, 0.8333, 0.4806], ["Si", 0.1667, 1.0, 0.4806], ["Si", 0.3333, 0.3333, 0.4806], ["Si", 0.5, 0.6667, 0.4806], ["Si", 0.5, 0.1667, 0.4806], ["Si", 0.6667, 0.5, 0.4806], ["Si", 0.8333, 0.8333, 0.4806], ["Si", 0.6667, 1.0, 0.4806], ["Si", 0.8333, 0.3333, 0.4806], ["Si", 0.0, 0.6667, 0.4806], ["Si", 0.0, 0.1667, 0.4806], ["C", 0.1667, 0.6667, 0.4671], ["C", 0.3333, 0.0, 0.4671], ["C", 0.1667, 0.1667, 0.4671], ["C", 0.3333, 0.5, 0.4671], ["C", 0.5, 0.8333, 0.4671], ["C", 0.5, 0.3333, 0.4671], ["C", 0.6667, 0.6667, 0.4671], ["C", 0.8333, 0.0, 0.4671], ["C", 0.6667, 0.1667, 0.4671], ["C", 0.8333, 0.5, 0.4671], ["C", 0.0, 0.8333, 0.4671], ["C", 0.0, 0.3333, 0.4671], ["Si", 0.1667, 0.6667, 0.4265], ["Si", 0.3333, 0.0, 0.4265], ["Si", 0.1667, 0.1667, 0.4265], ["Si", 0.3333, 0.5, 0.4265], ["Si", 0.5, 0.8333, 0.4265], ["Si", 0.5, 0.3333, 0.4265], ["Si", 0.6667, 0.6667, 0.4265], ["Si", 0.8333, 0.0, 0.4265], ["Si", 0.6667, 0.1667, 0.4265], ["Si", 0.8333, 0.5, 0.4265], ["Si", 0.0, 0.8333, 0.4265], ["Si", 0.0, 0.3333, 0.4265], ["C", 1.0, 0.5, 0.4131], ["C", 0.1667, 0.8333, 0.4131], ["C", 0.0, 0.0, 0.4131], ["C", 0.1667, 0.3333, 0.4131], ["C", 0.3333, 0.6667, 0.4131], ["C", 0.3333, 0.1667, 0.4131], ["C", 0.5, 0.5, 0.4131], ["C", 0.6667, 0.8333, 0.4131], ["C", 0.5, 1.0, 0.4131], ["C", 0.6667, 0.3333, 0.4131], ["C", 0.8333, 0.6667, 0.4131], ["C", 0.8333, 0.1667, 0.4131], ["Si", 1.0, 0.5, 0.3724], ["Si", 0.1667, 0.8333, 0.3724], ["Si", 0.0, 0.0, 0.3724], ["Si", 0.1667, 0.3333, 0.3724], ["Si", 0.3333, 0.6667, 0.3724], ["Si", 0.3333, 0.1667, 0.3724], ["Si", 0.5, 0.5, 0.3724], ["Si", 0.6667, 0.8333, 0.3724], ["Si", 0.5, 1.0, 0.3724], ["Si", 0.6667, 0.3333, 0.3724], ["Si", 0.8333, 0.6667, 0.3724], ["Si", 0.8333, 0.1667, 0.3724], ["C", 0.1667, 0.6667, 0.3589], ["C", 0.3333, 0.0, 0.3589], ["C", 0.1667, 0.1667, 0.3589], ["C", 0.3333, 0.5, 0.3589], ["C", 0.5, 0.8333, 0.3589], ["C", 0.5, 0.3333, 0.3589], ["C", 0.6667, 0.6667, 0.3589], ["C", 0.8333, 0.0, 0.3589], ["C", 0.6667, 0.1667, 0.3589], ["C", 0.8333, 0.5, 0.3589], ["C", 0.0, 0.8333, 0.3589], ["C", 0.0, 0.3333, 0.3589], ["H", 0.1667, 0.6667, 0.3359], ["H", 0.3333, 0.0, 0.3359], ["H", 0.1667, 0.1667, 0.3359], ["H", 0.3333, 0.5, 0.3359], ["H", 0.5, 0.8333, 0.3359], ["H", 0.5, 0.3333, 0.3359], ["H", 0.6667, 0.6667, 0.3359], ["H", 0.8333, 0.0, 0.3359], ["H", 0.6667, 0.1667, 0.3359], ["H", 0.8333, 0.5, 0.3359], ["H", 0.0, 0.8333, 0.3359], ["H", 0.0, 0.3333, 0.3359], ["Si", 0.0044, 0.5087, 0.9981], ["Si", 0.1677, 0.8388, 0.9997], ["Si", 0.0018, 0.0045, 0.0006], ["Si", 0.164, 0.3342, 0.0001], ["Si", 0.3393, 0.6721, 0.0003], ["Si", 0.3316, 0.1679, 0.0005], ["Si", 0.502, 0.504, 0.0003], ["Si", 0.6716, 0.8374, 0.0009], ["Si", 0.4993, 0.0013, 0.0007], ["Si", 0.6669, 0.3392, 0.9992], ["Si", 0.8392, 0.6688, 0.9998], ["Si", 0.8334, 0.1705, 0.0011], ["C", 0.1704, 0.6721, 0.0128], ["C", 0.3338, 0.0024, 0.0139], ["C", 0.167, 0.1702, 0.0142], ["C", 0.3334, 0.5013, 0.0127], ["C", 0.505, 0.8376, 0.0142], ["C", 0.4997, 0.3357, 0.0132], ["C", 0.6707, 0.6696, 0.0133], ["C", 0.8354, 0.004, 0.0141], ["C", 0.6658, 0.1708, 0.0127], ["C", 0.8358, 0.5017, 0.0133], ["C", 0.0009, 0.8368, 0.0136], ["C", 0.0005, 0.3396, 0.0131], ["Si", 0.167, 0.6675, 0.0537], ["Si", 0.3331, 0.0001, 0.0542], ["Si", 0.1667, 0.1673, 0.0543], ["Si", 0.3331, 0.4999, 0.0538], ["Si", 0.5009, 0.8341, 0.0544], ["Si", 0.5, 0.3337, 0.0539], ["Si", 0.6676, 0.6672, 0.054], ["Si", 0.8337, 0.0005, 0.0544], ["Si", 0.6664, 0.1677, 0.0538], ["Si", 0.834, 0.5001, 0.0538], ["Si", 0.0001, 0.8338, 0.0541], ["Si", 0.0002, 0.335, 0.0538], ["C", 0.1667, 0.5, 0.0675], ["C", 0.3333, 0.8333, 0.0675], ["C", 0.1667, 1.0, 0.0675], ["C", 0.3333, 0.3333, 0.0675], ["C", 0.5, 0.6667, 0.0675], ["C", 0.5, 0.1667, 0.0675], ["C", 0.6667, 0.5, 0.0675], ["C", 0.8333, 0.8333, 0.0675], ["C", 0.6667, 1.0, 0.0675], ["C", 0.8333, 0.3333, 0.0675], ["C", 0.0, 0.6667, 0.0675], ["C", 0.0, 0.1667, 0.0675], ["Si", 0.1667, 0.5, 0.1082], ["Si", 0.3333, 0.8333, 0.1082], ["Si", 0.1667, 1.0, 0.1082], ["Si", 0.3333, 0.3333, 0.1082], ["Si", 0.5, 0.6667, 0.1082], ["Si", 0.5, 0.1667, 0.1082], ["Si", 0.6667, 0.5, 0.1082], ["Si", 0.8333, 0.8333, 0.1082], ["Si", 0.6667, 1.0, 0.1082], ["Si", 0.8333, 0.3333, 0.1082], ["Si", 0.0, 0.6667, 0.1082], ["Si", 0.0, 0.1667, 0.1082], ["C", 0.1667, 0.6667, 0.1218], ["C", 0.3333, 0.0, 0.1218], ["C", 0.1667, 0.1667, 0.1218], ["C", 0.3333, 0.5, 0.1218], ["C", 0.5, 0.8333, 0.1218], ["C", 0.5, 0.3333, 0.1218], ["C", 0.6667, 0.6667, 0.1218], ["C", 0.8333, 0.0, 0.1218], ["C", 0.6667, 0.1667, 0.1218], ["C", 0.8333, 0.5, 0.1218], ["C", 0.0, 0.8333, 0.1218], ["C", 0.0, 0.3333, 0.1218], ["Si", 0.1667, 0.6667, 0.1623], ["Si", 0.3333, 0.0, 0.1623], ["Si", 0.1667, 0.1667, 0.1623], ["Si", 0.3333, 0.5, 0.1623], ["Si", 0.5, 0.8333, 0.1623], ["Si", 0.5, 0.3333, 0.1623], ["Si", 0.6667, 0.6667, 0.1623], ["Si", 0.8333, 0.0, 0.1623], ["Si", 0.6667, 0.1667, 0.1623], ["Si", 0.8333, 0.5, 0.1623], ["Si", 0.0, 0.8333, 0.1623], ["Si", 0.0, 0.3333, 0.1623], ["C", 1.0, 0.5, 0.1757], ["C", 0.1667, 0.8333, 0.1757], ["C", 0.0, 0.0, 0.1757], ["C", 0.1667, 0.3333, 0.1757], ["C", 0.3333, 0.6667, 0.1757], ["C", 0.3333, 0.1667, 0.1757], ["C", 0.5, 0.5, 0.1757], ["C", 0.6667, 0.8333, 0.1757], ["C", 0.5, 1.0, 0.1757], ["C", 0.6667, 0.3333, 0.1757], ["C", 0.8333, 0.6667, 0.1757], ["C", 0.8333, 0.1667, 0.1757], ["Si", 1.0, 0.5, 0.2164], ["Si", 0.1667, 0.8333, 0.2164], ["Si", 0.0, 0.0, 0.2164], ["Si", 0.1667, 0.3333, 0.2164], ["Si", 0.3333, 0.6667, 0.2164], ["Si", 0.3333, 0.1667, 0.2164], ["Si", 0.5, 0.5, 0.2164], ["Si", 0.6667, 0.8333, 0.2164], ["Si", 0.5, 1.0, 0.2164], ["Si", 0.6667, 0.3333, 0.2164], ["Si", 0.8333, 0.6667, 0.2164], ["Si", 0.8333, 0.1667, 0.2164], ["C", 0.1667, 0.6667, 0.23], ["C", 0.3333, 0.0, 0.23], ["C", 0.1667, 0.1667, 0.23], ["C", 0.3333, 0.5, 0.23], ["C", 0.5, 0.8333, 0.23], ["C", 0.5, 0.3333, 0.23], ["C", 0.6667, 0.6667, 0.23], ["C", 0.8333, 0.0, 0.23], ["C", 0.6667, 0.1667, 0.23], ["C", 0.8333, 0.5, 0.23], ["C", 0.0, 0.8333, 0.23], ["C", 0.0, 0.3333, 0.23], ["H", 0.1667, 0.6667, 0.2529], ["H", 0.3333, 0.0, 0.2529], ["H", 0.1667, 0.1667, 0.2529], ["H", 0.3333, 0.5, 0.2529], ["H", 0.5, 0.8333, 0.2529], ["H", 0.5, 0.3333, 0.2529], ["H", 0.6667, 0.6667, 0.2529], ["H", 0.8333, 0.0, 0.2529], ["H", 0.6667, 0.1667, 0.2529], ["H", 0.8333, 0.5, 0.2529], ["H", 0.0, 0.8333, 0.2529], ["H", 0.0, 0.3333, 0.2529], ["O", 0.9696, 0.502, 0.6239], ["O", 0.4931, 0.256, 0.7923], ["O", 0.9775, 0.2946, 0.9101], ["Nb", 0.6648, 0.5121, 0.9406], ["P", 0.1726, 0.1737, 0.6377], ["Nb", 0.9129, 0.5911, 0.6576], ["O", 0.0041, 0.5822, 0.7896], ["O", 0.0299, 0.3913, 0.8493], ["O", 0.5101, 0.9916, 0.9068], ["O", 0.453, 0.5137, 0.7806], ["O", 0.7618, 0.336, 0.7691], ["O", 0.3799, 0.8789, 0.6636], ["O", 0.2844, 0.2981, 0.8204], ["O", 0.2405, 0.7475, 0.9246], ["O", 0.5332, 0.0356, 0.6219], ["O", 0.7007, 0.0061, 0.8109], ["P", 0.6662, 0.1722, 0.6347], ["Nb", 0.8228, 0.4503, 0.8027], ["O", 0.662, 0.3599, 0.9641], ["O", 0.3651, 0.6911, 0.9661], ["O", 0.0894, 0.0504, 0.7942], ["Nb", 0.1617, 0.0836, 0.8329], ["O", 0.8477, 0.6571, 0.9647], ["Nb", 0.6889, 0.447, 0.876], ["O", 0.0427, 0.8428, 0.9185], ["Nb", 0.4218, 0.0437, 0.8782], ["O", 0.3076, 0.1729, 0.6239], ["O", 0.4342, 0.7608, 0.7893], ["Nb", 0.3998, 0.5968, 0.7508], ["O", 0.3479, 0.4528, 0.7212], ["P", 0.2586, 0.7723, 0.6469], ["O", 0.2666, 0.866, 0.8726], ["O", 0.7402, 0.2561, 0.8236], ["O", 0.1377, 0.3164, 0.965], ["Nb", 0.6091, 0.922, 0.7725], ["O", 0.1897, 0.6845, 0.8305], ["O", 0.8076, 0.9951, 0.7605], ["O", 0.8638, 0.5476, 0.8492], ["O", 0.7754, 0.1062, 0.8597], ["P", 0.6814, 0.1, 0.8335], ["O", 0.8032, 0.1692, 0.6232], ["O", 0.5752, 0.6727, 0.6814], ["Nb", 0.0267, 0.6668, 0.9313], ["O", 0.0078, 0.0175, 0.9654], ["O", 0.3276, 0.0882, 0.9096], ["Nb", 0.0143, 0.1152, 0.7633], ["Nb", 0.0782, 0.7138, 0.8567], ["O", 0.6819, 0.8435, 0.9653], ["O", 0.3756, 0.214, 0.741], ["Nb", 0.1807, 0.0267, 0.9362], ["O", 0.1738, 0.1804, 0.6695], ["O", 0.5681, 0.4595, 0.8477], ["O", 0.6788, 0.4802, 0.6615], ["O", 0.0364, 0.0356, 0.6246], ["Nb", 0.4757, 0.3983, 0.8098], ["O", 0.1234, 0.6728, 0.6649], ["O", 0.6867, 0.8202, 0.6252], ["O", 0.6475, 0.4206, 0.7283], ["O", 0.5158, 0.5255, 0.6245], ["O", 0.8654, 0.4541, 0.6872], ["O", 0.5933, 0.1705, 0.7172], ["O", 0.8748, 0.7332, 0.6706], ["O", 0.3342, 0.1194, 0.8485], ["Nb", 0.654, 0.3449, 0.6924], ["Nb", 0.9706, 0.242, 0.8706], ["O", 0.1578, 0.8482, 0.9647], ["O", 0.3022, 0.678, 0.6259], ["O", 0.0539, 0.6206, 0.8918], ["Nb", 0.9859, 0.1798, 0.9405], ["O", 0.8345, 0.6525, 0.6214], ["O", 0.5494, 0.0469, 0.7653], ["O", 0.5529, 0.7835, 0.9192], ["Nb", 0.5735, 0.243, 0.7519], ["Nb", 0.6695, 0.6639, 0.6526], ["O", 0.625, 0.2596, 0.877], ["O", 0.5528, 0.7765, 0.7409], ["O", 0.8158, 0.9878, 0.9221], ["O", 0.1042, 0.1381, 0.7265], ["O", 0.0614, 0.8765, 0.8436], ["O", 0.1897, 0.8372, 0.624], ["O", 0.5223, 0.5158, 0.9653], ["O", 0.6639, 0.1857, 0.6661], ["O", 0.2332, 0.869, 0.7783], ["P", 0.7049, 0.8365, 0.9321], ["O", 0.525, 0.024, 0.8429], ["O", 0.7099, 0.5283, 0.7989], ["O", 0.168, 0.3067, 0.6241], ["O", 0.3134, 0.1529, 0.9658], ["O", 0.4431, 0.2776, 0.6858], ["Nb", 0.4244, 0.8425, 0.9367], ["O", 0.4891, 0.989, 0.9657], ["O", 0.5602, 0.4437, 0.9067], ["Nb", 0.2987, 0.2617, 0.7107], ["O", 0.8391, 0.1662, 0.9662], ["O", 0.7387, 0.7204, 0.924], ["O", 0.8237, 0.5296, 0.9143], ["O", 0.6645, 0.3047, 0.6206], ["O", 0.0156, 0.5345, 0.9629], ["O", 0.1138, 0.1399, 0.9183], ["Nb", 0.2201, 0.7096, 0.7885], ["O", 0.0644, 0.1404, 0.8586], ["O", 0.0532, 0.286, 0.773], ["O", 0.2311, 0.6029, 0.7539]]}, "structure_after_r2scan": {"lattice_angstrom": [[9.228, 5.328, 0.0], [-9.228, 5.328, 0.0], [0.0, 0.0, 46.54]], "sites_fractional": [["Si", 0.9935, 0.5003, 0.5898], ["Si", 0.1694, 0.8329, 0.5888], ["Si", 0.0041, 0.0033, 0.5887], ["Si", 0.1671, 0.3319, 0.5885], ["Si", 0.3271, 0.6686, 0.5909], ["Si", 0.3318, 0.1683, 0.5879], ["Si", 0.5041, 0.5051, 0.5905], ["Si", 0.67, 0.829, 0.591], ["Si", 0.5044, 0.003, 0.5867], ["Si", 0.6667, 0.3315, 0.5857], ["Si", 0.8323, 0.6625, 0.5876], ["Si", 0.8315, 0.1664, 0.5873], ["C", 0.1634, 0.6653, 0.5753], ["C", 0.3349, 0.0019, 0.5757], ["C", 0.1671, 0.1676, 0.5739], ["C", 0.3329, 0.5026, 0.5775], ["C", 0.5003, 0.8316, 0.5772], ["C", 0.4991, 0.3346, 0.5759], ["C", 0.6679, 0.6668, 0.5746], ["C", 0.8346, 0.9998, 0.5766], ["C", 0.668, 0.1663, 0.5725], ["C", 0.8313, 0.4976, 0.5736], ["C", 0.0024, 0.835, 0.5764], ["C", 0.0005, 0.3342, 0.5766], ["Si", 0.1658, 0.666, 0.535], ["Si", 0.3334, 0.0003, 0.5347], ["Si", 0.1666, 0.1667, 0.5341], ["Si", 0.3333, 0.501, 0.5357], ["Si", 0.5, 0.8321, 0.5355], ["Si", 0.4997, 0.3341, 0.5349], ["Si", 0.6665, 0.6665, 0.5348], ["Si", 0.8334, 0.9994, 0.5352], ["Si", 0.6671, 0.1665, 0.5333], ["Si", 0.833, 0.4995, 0.534], ["Si", 0.0005, 0.8338, 0.5351], ["Si", 0.0002, 0.3339, 0.5352], ["C", 0.1667, 0.5, 0.5213], ["C", 0.3333, 0.8333, 0.5213], ["C", 0.1667, 1.0, 0.5213], ["C", 0.3333, 0.3333, 0.5213], ["C", 0.5, 0.6667, 0.5213], ["C", 0.5, 0.1667, 0.5213], ["C", 0.6667, 0.5, 0.5213], ["C", 0.8333, 0.8333, 0.5213], ["C", 0.6667, 1.0, 0.5213], ["C", 0.8333, 0.3333, 0.5213], ["C", 0.0, 0.6667, 0.5213], ["C", 0.0, 0.1667, 0.5213], ["Si", 0.1667, 0.5, 0.4806], ["Si", 0.3333, 0.8333, 0.4806], ["Si", 0.1667, 1.0, 0.4806], ["Si", 0.3333, 0.3333, 0.4806], ["Si", 0.5, 0.6667, 0.4806], ["Si", 0.5, 0.1667, 0.4806], ["Si", 0.6667, 0.5, 0.4806], ["Si", 0.8333, 0.8333, 0.4806], ["Si", 0.6667, 1.0, 0.4806], ["Si", 0.8333, 0.3333, 0.4806], ["Si", 0.0, 0.6667, 0.4806], ["Si", 0.0, 0.1667, 0.4806], ["C", 0.1667, 0.6667, 0.4671], ["C", 0.3333, 0.0, 0.4671], ["C", 0.1667, 0.1667, 0.4671], ["C", 0.3333, 0.5, 0.4671], ["C", 0.5, 0.8333, 0.4671], ["C", 0.5, 0.3333, 0.4671], ["C", 0.6667, 0.6667, 0.4671], ["C", 0.8333, 0.0, 0.4671], ["C", 0.6667, 0.1667, 0.4671], ["C", 0.8333, 0.5, 0.4671], ["C", 0.0, 0.8333, 0.4671], ["C", 0.0, 0.3333, 0.4671], ["Si", 0.1667, 0.6667, 0.4265], ["Si", 0.3333, 0.0, 0.4265], ["Si", 0.1667, 0.1667, 0.4265], ["Si", 0.3333, 0.5, 0.4265], ["Si", 0.5, 0.8333, 0.4265], ["Si", 0.5, 0.3333, 0.4265], ["Si", 0.6667, 0.6667, 0.4265], ["Si", 0.8333, 0.0, 0.4265], ["Si", 0.6667, 0.1667, 0.4265], ["Si", 0.8333, 0.5, 0.4265], ["Si", 0.0, 0.8333, 0.4265], ["Si", 0.0, 0.3333, 0.4265], ["C", 1.0, 0.5, 0.4131], ["C", 0.1667, 0.8333, 0.4131], ["C", 0.0, 0.0, 0.4131], ["C", 0.1667, 0.3333, 0.4131], ["C", 0.3333, 0.6667, 0.4131], ["C", 0.3333, 0.1667, 0.4131], ["C", 0.5, 0.5, 0.4131], ["C", 0.6667, 0.8333, 0.4131], ["C", 0.5, 1.0, 0.4131], ["C", 0.6667, 0.3333, 0.4131], ["C", 0.8333, 0.6667, 0.4131], ["C", 0.8333, 0.1667, 0.4131], ["Si", 1.0, 0.5, 0.3724], ["Si", 0.1667, 0.8333, 0.3724], ["Si", 0.0, 0.0, 0.3724], ["Si", 0.1667, 0.3333, 0.3724], ["Si", 0.3333, 0.6667, 0.3724], ["Si", 0.3333, 0.1667, 0.3724], ["Si", 0.5, 0.5, 0.3724], ["Si", 0.6667, 0.8333, 0.3724], ["Si", 0.5, 1.0, 0.3724], ["Si", 0.6667, 0.3333, 0.3724], ["Si", 0.8333, 0.6667, 0.3724], ["Si", 0.8333, 0.1667, 0.3724], ["C", 0.1667, 0.6667, 0.3589], ["C", 0.3333, 0.0, 0.3589], ["C", 0.1667, 0.1667, 0.3589], ["C", 0.3333, 0.5, 0.3589], ["C", 0.5, 0.8333, 0.3589], ["C", 0.5, 0.3333, 0.3589], ["C", 0.6667, 0.6667, 0.3589], ["C", 0.8333, 0.0, 0.3589], ["C", 0.6667, 0.1667, 0.3589], ["C", 0.8333, 0.5, 0.3589], ["C", 0.0, 0.8333, 0.3589], ["C", 0.0, 0.3333, 0.3589], ["H", 0.1667, 0.6667, 0.3359], ["H", 0.3333, 0.0, 0.3359], ["H", 0.1667, 0.1667, 0.3359], ["H", 0.3333, 0.5, 0.3359], ["H", 0.5, 0.8333, 0.3359], ["H", 0.5, 0.3333, 0.3359], ["H", 0.6667, 0.6667, 0.3359], ["H", 0.8333, 0.0, 0.3359], ["H", 0.6667, 0.1667, 0.3359], ["H", 0.8333, 0.5, 0.3359], ["H", 0.0, 0.8333, 0.3359], ["H", 0.0, 0.3333, 0.3359], ["Si", 0.0019, 0.5038, 0.9992], ["Si", 0.1655, 0.8352, 0.9999], ["Si", 0.9999, 0.0002, 0.0001], ["Si", 0.1614, 0.3294, 0.9996], ["Si", 0.3363, 0.6669, 0.0009], ["Si", 0.3289, 0.1628, 0.9995], ["Si", 0.4999, 0.4995, 0.0003], ["Si", 0.6685, 0.8321, 0.001], ["Si", 0.4964, 0.9961, 0.001], ["Si", 0.665, 0.3342, 0.9998], ["Si", 0.8363, 0.6637, 1.0], ["Si", 0.8302, 0.1659, 0.0013], ["C", 0.1685, 0.6688, 0.0131], ["C", 0.3319, 0.9994, 0.0138], ["C", 0.1655, 0.1662, 0.0137], ["C", 0.3309, 0.4964, 0.0127], ["C", 0.5029, 0.8331, 0.0144], ["C", 0.4967, 0.3308, 0.013], ["C", 0.6685, 0.6656, 0.0134], ["C", 0.8333, 0.9997, 0.0138], ["C", 0.6635, 0.1661, 0.0129], ["C", 0.8336, 0.4978, 0.0138], ["C", 0.9985, 0.833, 0.0134], ["C", 0.9984, 0.3349, 0.0132], ["Si", 0.1668, 0.6672, 0.0538], ["Si", 0.3327, 0.9998, 0.0541], ["Si", 0.1666, 0.1667, 0.054], ["Si", 0.3325, 0.4987, 0.0538], ["Si", 0.5007, 0.8334, 0.0544], ["Si", 0.499, 0.3325, 0.0538], ["Si", 0.6673, 0.6665, 0.054], ["Si", 0.8335, 0.9997, 0.0542], ["Si", 0.6659, 0.1668, 0.0539], ["Si", 0.8335, 0.4994, 0.054], ["Si", 0.9995, 0.8332, 0.054], ["Si", 0.9998, 0.3341, 0.0539], ["C", 0.1667, 0.5, 0.0675], ["C", 0.3333, 0.8333, 0.0675], ["C", 0.1667, 1.0, 0.0675], ["C", 0.3333, 0.3333, 0.0675], ["C", 0.5, 0.6667, 0.0675], ["C", 0.5, 0.1667, 0.0675], ["C", 0.6667, 0.5, 0.0675], ["C", 0.8333, 0.8333, 0.0675], ["C", 0.6667, 1.0, 0.0675], ["C", 0.8333, 0.3333, 0.0675], ["C", 0.0, 0.6667, 0.0675], ["C", 0.0, 0.1667, 0.0675], ["Si", 0.1667, 0.5, 0.1082], ["Si", 0.3333, 0.8333, 0.1082], ["Si", 0.1667, 1.0, 0.1082], ["Si", 0.3333, 0.3333, 0.1082], ["Si", 0.5, 0.6667, 0.1082], ["Si", 0.5, 0.1667, 0.1082], ["Si", 0.6667, 0.5, 0.1082], ["Si", 0.8333, 0.8333, 0.1082], ["Si", 0.6667, 1.0, 0.1082], ["Si", 0.8333, 0.3333, 0.1082], ["Si", 0.0, 0.6667, 0.1082], ["Si", 0.0, 0.1667, 0.1082], ["C", 0.1667, 0.6667, 0.1218], ["C", 0.3333, 0.0, 0.1218], ["C", 0.1667, 0.1667, 0.1218], ["C", 0.3333, 0.5, 0.1218], ["C", 0.5, 0.8333, 0.1218], ["C", 0.5, 0.3333, 0.1218], ["C", 0.6667, 0.6667, 0.1218], ["C", 0.8333, 0.0, 0.1218], ["C", 0.6667, 0.1667, 0.1218], ["C", 0.8333, 0.5, 0.1218], ["C", 0.0, 0.8333, 0.1218], ["C", 0.0, 0.3333, 0.1218], ["Si", 0.1667, 0.6667, 0.1623], ["Si", 0.3333, 0.0, 0.1623], ["Si", 0.1667, 0.1667, 0.1623], ["Si", 0.3333, 0.5, 0.1623], ["Si", 0.5, 0.8333, 0.1623], ["Si", 0.5, 0.3333, 0.1623], ["Si", 0.6667, 0.6667, 0.1623], ["Si", 0.8333, 0.0, 0.1623], ["Si", 0.6667, 0.1667, 0.1623], ["Si", 0.8333, 0.5, 0.1623], ["Si", 0.0, 0.8333, 0.1623], ["Si", 0.0, 0.3333, 0.1623], ["C", 1.0, 0.5, 0.1757], ["C", 0.1667, 0.8333, 0.1757], ["C", 0.0, 0.0, 0.1757], ["C", 0.1667, 0.3333, 0.1757], ["C", 0.3333, 0.6667, 0.1757], ["C", 0.3333, 0.1667, 0.1757], ["C", 0.5, 0.5, 0.1757], ["C", 0.6667, 0.8333, 0.1757], ["C", 0.5, 1.0, 0.1757], ["C", 0.6667, 0.3333, 0.1757], ["C", 0.8333, 0.6667, 0.1757], ["C", 0.8333, 0.1667, 0.1757], ["Si", 1.0, 0.5, 0.2164], ["Si", 0.1667, 0.8333, 0.2164], ["Si", 0.0, 0.0, 0.2164], ["Si", 0.1667, 0.3333, 0.2164], ["Si", 0.3333, 0.6667, 0.2164], ["Si", 0.3333, 0.1667, 0.2164], ["Si", 0.5, 0.5, 0.2164], ["Si", 0.6667, 0.8333, 0.2164], ["Si", 0.5, 1.0, 0.2164], ["Si", 0.6667, 0.3333, 0.2164], ["Si", 0.8333, 0.6667, 0.2164], ["Si", 0.8333, 0.1667, 0.2164], ["C", 0.1667, 0.6667, 0.23], ["C", 0.3333, 0.0, 0.23], ["C", 0.1667, 0.1667, 0.23], ["C", 0.3333, 0.5, 0.23], ["C", 0.5, 0.8333, 0.23], ["C", 0.5, 0.3333, 0.23], ["C", 0.6667, 0.6667, 0.23], ["C", 0.8333, 0.0, 0.23], ["C", 0.6667, 0.1667, 0.23], ["C", 0.8333, 0.5, 0.23], ["C", 0.0, 0.8333, 0.23], ["C", 0.0, 0.3333, 0.23], ["H", 0.1667, 0.6667, 0.2529], ["H", 0.3333, 0.0, 0.2529], ["H", 0.1667, 0.1667, 0.2529], ["H", 0.3333, 0.5, 0.2529], ["H", 0.5, 0.8333, 0.2529], ["H", 0.5, 0.3333, 0.2529], ["H", 0.6667, 0.6667, 0.2529], ["H", 0.8333, 0.0, 0.2529], ["H", 0.6667, 0.1667, 0.2529], ["H", 0.8333, 0.5, 0.2529], ["H", 0.0, 0.8333, 0.2529], ["H", 0.0, 0.3333, 0.2529], ["O", 0.9695, 0.4999, 0.6239], ["O", 0.5124, 0.2314, 0.7925], ["O", 0.9644, 0.2558, 0.9091], ["Nb", 0.6595, 0.4979, 0.9409], ["P", 0.1723, 0.1707, 0.6376], ["Nb", 0.9109, 0.5859, 0.6574], ["O", 0.016, 0.5787, 0.7966], ["O", 0.1519, 0.3377, 0.8616], ["O", 0.5149, 0.9796, 0.9092], ["O", 0.4384, 0.478, 0.7842], ["O", 0.7793, 0.326, 0.7691], ["O", 0.3752, 0.878, 0.6643], ["O", 0.2789, 0.2233, 0.8174], ["O", 0.2328, 0.7407, 0.9257], ["O", 0.5323, 0.0325, 0.6219], ["O", 0.7279, 0.994, 0.8099], ["P", 0.6665, 0.1682, 0.6344], ["Nb", 0.8296, 0.4352, 0.8044], ["O", 0.6607, 0.3503, 0.9646], ["O", 0.3588, 0.6782, 0.9666], ["O", 0.0733, 0.982, 0.791], ["Nb", 0.1647, 0.9983, 0.8277], ["O", 0.8434, 0.6479, 0.9649], ["Nb", 0.6861, 0.4135, 0.8772], ["O", 0.03, 0.8243, 0.9193], ["Nb", 0.431, 0.001, 0.8758], ["O", 0.3069, 0.1699, 0.6237], ["O", 0.4478, 0.7572, 0.7957], ["Nb", 0.3843, 0.5549, 0.7536], ["O", 0.3321, 0.4158, 0.7236], ["P", 0.2564, 0.7712, 0.647], ["O", 0.2879, 0.8162, 0.8707], ["O", 0.7586, 0.2374, 0.8238], ["O", 0.1319, 0.3081, 0.9645], ["Nb", 0.6179, 0.8992, 0.7738], ["O", 0.1997, 0.6042, 0.8347], ["O", 0.8062, 0.9583, 0.7582], ["O", 0.8668, 0.4987, 0.851], ["O", 0.8386, 0.1089, 0.8568], ["P", 0.7241, 0.0884, 0.8345], ["O", 0.8031, 0.1652, 0.6229], ["O", 0.5734, 0.665, 0.6813], ["Nb", 0.0194, 0.6536, 0.9329], ["O", 0.0046, 0.0104, 0.9646], ["O", 0.3121, 0.0426, 0.9077], ["Nb", 0.0142, 0.0612, 0.7605], ["Nb", 0.0829, 0.65, 0.8585], ["O", 0.6759, 0.832, 0.9653], ["O", 0.388, 0.1936, 0.7419], ["Nb", 0.1794, 0.0127, 0.9345], ["O", 0.1762, 0.1763, 0.6693], ["O", 0.5615, 0.4148, 0.8483], ["O", 0.6782, 0.4733, 0.6625], ["O", 0.0355, 0.0331, 0.6246], ["Nb", 0.4665, 0.3532, 0.8109], ["O", 0.1214, 0.6699, 0.6649], ["O", 0.6844, 0.8165, 0.6254], ["O", 0.6532, 0.408, 0.7291], ["O", 0.5155, 0.5197, 0.6248], ["O", 0.8685, 0.4473, 0.687], ["O", 0.6144, 0.1634, 0.7171], ["O", 0.8749, 0.7286, 0.6708], ["O", 0.3413, 0.0671, 0.8473], ["Nb", 0.6596, 0.3362, 0.6927], ["Nb", 0.0274, 0.1773, 0.876], ["O", 0.1553, 0.8435, 0.9648], ["O", 0.3029, 0.679, 0.6262], ["O", 0.0544, 0.5834, 0.8951], ["Nb", 0.9749, 0.1656, 0.9416], ["O", 0.8317, 0.6482, 0.6217], ["O", 0.5619, 0.0248, 0.7643], ["O", 0.541, 0.7639, 0.9199], ["Nb", 0.593, 0.2298, 0.7521], ["Nb", 0.6688, 0.6595, 0.6525], ["O", 0.6235, 0.2284, 0.8791], ["O", 0.5391, 0.7337, 0.7452], ["O", 0.8068, 0.9689, 0.9219], ["O", 0.1113, 0.08, 0.7248], ["O", 0.0601, 0.8029, 0.8457], ["O", 0.1882, 0.8354, 0.6241], ["O", 0.5193, 0.5066, 0.9652], ["O", 0.6666, 0.1788, 0.6658], ["O", 0.2482, 0.8639, 0.8011], ["P", 0.6946, 0.8193, 0.9321], ["O", 0.5723, 0.0024, 0.8476], ["O", 0.7128, 0.5071, 0.8008], ["O", 0.1668, 0.3037, 0.6242], ["O", 0.3078, 0.1433, 0.9644], ["O", 0.4457, 0.2553, 0.6864], ["Nb", 0.4173, 0.8291, 0.9379], ["O", 0.4827, 0.9781, 0.9662], ["O", 0.5569, 0.4142, 0.9075], ["Nb", 0.3005, 0.2302, 0.7118], ["O", 0.8315, 0.1603, 0.9662], ["O", 0.7266, 0.7016, 0.9241], ["O", 0.8228, 0.517, 0.9148], ["O", 0.6652, 0.3019, 0.6208], ["O", 0.0121, 0.5256, 0.9639], ["O", 0.1048, 0.123, 0.9138], ["Nb", 0.241, 0.695, 0.7978], ["O", 0.0602, 0.0431, 0.8533], ["O", 0.0722, 0.2371, 0.7703], ["O", 0.2328, 0.5863, 0.7616]]}, "definitions": "The barrier for holes is the channel's valence edge less the insulator's, and that for electrons is the insulator's conduction edge less the channel's. By our own rule, the glass's valence edge passes over one filled level for every 20 anions, which in oxides usually puts it 0.2 to 0.7 eV under the highest, and with nitrogen can put it further. Its conduction edge passes over up to as many empty levels that are spread over fewer than ten atoms.", "run_times": ["r²SCAN and HSE06 on the channel's crystal (8 atoms): 8 s on 16 vCPUs (Intel Xeon).", "melt, quench and vibrations of the glass with PET-MAD, 6 runs (105 atoms): 912 to 1,042 s each on 4 vCPUs (Intel Xeon).", "r²SCAN relaxation of the glass in the DFT code, 6 runs (105 atoms): 412 to 742 s each on 16 vCPUs (AMD EPYC, Intel Xeon).", "levels of the glass in the DFT code, once with HSE06 and twice with dielectric-dependent PBE0, 6 runs (105 atoms): 262 to 660 s each on 16 vCPUs (AMD EPYC).", "melt and quench of the insulator on the channel with PET-MAD, 10 runs (271 atoms): 1,289 to 2,453 s each on 16 vCPUs (AMD EPYC).", "r²SCAN relaxation of the stack in the DFT code, 10 runs (367 atoms): 304 to 1,024 s each on 16 vCPUs (AMD EPYC, Intel Xeon)."]}